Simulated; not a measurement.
{"material": "CdS₀.₃₇₅Se₀.₆₂₅/Al₀.₆₂₅Ga₀.₃₇₅Sb on In₀.₈₁₂₅Ga₀.₁₈₇₅As(110)", "family": "junctions between semiconductors of different families", "design": {"substrate": "In0.8125Ga0.1875As", "face": "110", "first": "CdS0.375Se0.625", "second": "Al0.625Ga0.375Sb"}, "junction": "CdS₀.₃₇₅Se₀.₆₂₅/Al₀.₆₂₅Ga₀.₃₇₅Sb on In₀.₈₁₂₅Ga₀.₁₈₇₅As(110)", "substrate": "In0.8125Ga0.1875As", "face": "110", "method": "VASP. Each layer is strained to the substrate's lattice and relaxed in r²SCAN+rVV10. Its band edges are HSE06's, plus the shift that spin–orbit coupling gives the valence edge in r²SCAN. A superlattice of the two, relaxed in r²SCAN, lines them up. An alloy's conduction edge is the centre of its lowest unfolded valley. Its valence edge comes from the centre of its cell's three top levels, split again by the standard three-band formula, with its parents' calculated splitting under this strain and the cell's own strength of spin–orbit coupling.", "check_against_measurements": {"summary": "Against 14 measured junctions between families, the barrier for holes missed by 0.38 eV on average and by up to 0.75. Ten have germanium or its tin alloy as one side, six of them from one laboratory, and all ten steps came out too large in size. Only two join a III–V to a II–VI, and both came out about 0.2 eV too small. The other two, with silicon and copper chloride, came out 0.6 eV too small, and silicon-rich layers were left out of these rules after that was seen. Ten were measured on (001), where the offset depends on the interface's make-up, and all were calculated on (110). Barriers for electrons missed by 0.34 on average, their changes were no better than predicting none, and the gaps weren't scored.", "properties": {"barrier for holes": {"bar": "missed, with values 0.38 eV off on average against a bar of 0.34, though its error in a change is 0.17 where predicting no change has 0.49", "least_change_taken_as_resolved": "0.65 eV"}}, "failed": {"barrier for electrons": "an error in a change of 0.34 eV, against a bar of 0.17 and 0.33 for predicting no change"}}, "limits": "The atoms are at rest and the interfaces abrupt. Each layer is taken as coherent and uniform, whether or not it could be grown so. This method's gaps are mostly too small, by up to about 0.3 eV in cubic III–V compounds, 0.5 in cubic II–VI ones and 0.9 in ZnO, so it can close a narrow gap that is really open. Real interfaces between families mix and dope each other, which is left out. Against the centre of the top levels in cells of 256 atoms, in r²SCAN without spin–orbit coupling, an alloy's valence edge was mostly within 0.04 eV, but up to 0.12 too low in alloys of very unlike anions, whose highest, partly localised level lay up to 0.18 above it. The small cell also mixes the valleys, so the conduction edge can lie 0.3 eV above the cell's lowest level, and is then uncertain by about 0.1.", "definition": "A barrier is the step in energy that a carrier meets in passing from the first layer into the second, as the mean of the superlattice's two interfaces. For electrons it is the second layer's conduction edge less the first's, and for holes the first layer's valence edge less the second's.", "barriers_eV": {"HSE06": {"electrons": 1.025, "holes": -1.516}, "HSE06 with spin–orbit coupling": {"electrons": 1.025, "holes": -1.611}}, "alignment_as_calculated": "of type III (a broken gap), with electrons in the first layer and holes in the second, whose edges overlap by 0.02 eV (within the method's error of touching)", "first_layer": {"material": "CdS0.375Se0.625", "cell": "one special quasirandom structure of 32 atoms", "unstrained_a_by_Vegards_law_A": 6.021, "mean_strain_in_plane_percent": -0.27, "strain_along_growth_axis_percent": 0.24, "mean_tensile_stress_in_plane_GPa": -0.2, "mean_bond_lengths_A": {"Cd–S": 2.549, "Cd–Se": 2.64}, "band_gap_eV": {"HSE06": 1.68, "HSE06 with spin–orbit coupling": 1.592}, "HSE06_valleys_above_conduction_edge_eV": {"Γ": [0.0], "L": [1.91, 1.91, 1.87, 1.87], "X": [2.41, 2.41, 2.39], "Δ": [2.51, 2.51, 2.49]}, "splitting_of_top_two_valence_bands_from_its_parents_under_this_strain_eV": 0.015, "small_cells_own_highest_level_above_the_valence_edge_eV": 0.012, "structure_before_relaxing": {"cell_A": [[8.492, 0.0, 0.0], [0.0, 12.01, 0.0], [0.0, 0.0, 8.529]], "symbols": ["Cd", "S", "Cd", "S", "Cd", "Se", "Cd", "S", "Cd", "Se", "Cd", "Se", "Cd", "Se", "Cd", "S", "Cd", "S", "Cd", "Se", "Cd", "Se", "Cd", "S", "Cd", "Se", "Cd", "Se", "Cd", "Se", "Cd", "Se"], "positions_A": [[0.0, 0.0, 1.066], [0.0, 1.501, 3.198], [2.123, 3.002, 3.198], [2.123, 4.504, 1.066], [0.0, 0.0, 5.33], [0.0, 1.501, 7.463], [2.123, 3.002, 7.463], [2.123, 4.504, 5.33], [0.0, 6.005, 1.066], [0.0, 7.506, 3.198], [2.123, 9.008, 3.198], [2.123, 10.509, 1.066], [0.0, 6.005, 5.33], [0.0, 7.506, 7.463], [2.123, 9.008, 7.463], [2.123, 10.509, 5.33], [4.246, 0.0, 1.066], [4.246, 1.501, 3.198], [6.369, 3.002, 3.198], [6.369, 4.504, 1.066], [4.246, 0.0, 5.33], [4.246, 1.501, 7.463], [6.369, 3.002, 7.463], [6.369, 4.504, 5.33], [4.246, 6.005, 1.066], [4.246, 7.506, 3.198], [6.369, 9.008, 3.198], [6.369, 10.509, 1.066], [4.246, 6.005, 5.33], [4.246, 7.506, 7.463], [6.369, 9.008, 7.463], [6.369, 10.509, 5.33]]}, "structure_after_relaxing": {"cell_A": [[8.492, 0.0, 0.0], [0.0, 12.01, 0.0], [0.0, 0.0, 8.535]], "symbols": ["Cd", "S", "Cd", "S", "Cd", "Se", "Cd", "S", "Cd", "Se", "Cd", "Se", "Cd", "Se", "Cd", "S", "Cd", "S", "Cd", "Se", "Cd", "Se", "Cd", "S", "Cd", "Se", "Cd", "Se", "Cd", "Se", "Cd", "Se"], "positions_A": [[0.003, 0.097, 1.133], [0.022, 1.546, 3.225], [2.123, 3.004, 3.206], [2.123, 4.455, 1.096], [0.064, 0.028, 5.271], [0.023, 1.527, 7.448], [2.123, 3.113, 7.468], [2.123, 4.461, 5.308], [0.065, 5.948, 1.07], [0.023, 7.462, 3.223], [2.123, 9.051, 3.266], [2.123, 10.538, 1.081], [0.002, 5.878, 5.329], [0.023, 7.466, 7.445], [2.123, 9.077, 7.401], [2.123, 10.546, 5.318], [4.243, 0.097, 1.133], [4.224, 1.546, 3.225], [6.369, 2.936, 3.264], [6.369, 4.462, 1.095], [4.182, 0.028, 5.271], [4.223, 1.527, 7.448], [6.369, 3.044, 7.404], [6.369, 4.466, 5.304], [4.181, 5.948, 1.07], [4.223, 7.462, 3.223], [6.369, 8.98, 3.203], [6.369, 10.545, 1.082], [4.244, 5.878, 5.329], [4.223, 7.466, 7.445], [6.369, 9.007, 7.466], [6.369, 10.55, 5.319]]}}, "second_layer": {"material": "Al0.625Ga0.375Sb", "cell": "one special quasirandom structure of 32 atoms", "unstrained_a_by_Vegards_law_A": 6.144, "mean_strain_in_plane_percent": -2.26, "strain_along_growth_axis_percent": 1.52, "mean_tensile_stress_in_plane_GPa": -2.8, "mean_bond_lengths_A": {"Al–Sb": 2.64, "Ga–Sb": 2.626}, "band_gap_eV": {"HSE06": 1.189, "HSE06 with spin–orbit coupling": 1.007}, "HSE06_valleys_above_conduction_edge_eV": {"X": [0.34, 0.34, 0.0], "Δ": [0.27, 0.27, 0.02], "L": [0.48, 0.47, 0.07, 0.07], "Γ": [0.5]}, "splitting_of_top_two_valence_bands_from_its_parents_under_this_strain_eV": 0.171, "small_cells_own_highest_level_above_the_valence_edge_eV": -0.0, "structure_before_relaxing": {"cell_A": [[8.492, 0.0, 0.0], [0.0, 12.01, 0.0], [0.0, 0.0, 8.809]], "symbols": ["Al", "Sb", "Al", "Sb", "Al", "Sb", "Al", "Sb", "Al", "Sb", "Al", "Sb", "Ga", "Sb", "Ga", "Sb", "Al", "Sb", "Al", "Sb", "Ga", "Sb", "Al", "Sb", "Ga", "Sb", "Al", "Sb", "Ga", "Sb", "Ga", "Sb"], "positions_A": [[0.0, 0.0, 1.101], [0.0, 1.501, 3.303], [2.123, 3.002, 3.303], [2.123, 4.504, 1.101], [0.0, 0.0, 5.506], [0.0, 1.501, 7.708], [2.123, 3.002, 7.708], [2.123, 4.504, 5.506], [0.0, 6.005, 1.101], [0.0, 7.506, 3.303], [2.123, 9.008, 3.303], [2.123, 10.509, 1.101], [0.0, 6.005, 5.506], [0.0, 7.506, 7.708], [2.123, 9.008, 7.708], [2.123, 10.509, 5.506], [4.246, 0.0, 1.101], [4.246, 1.501, 3.303], [6.369, 3.002, 3.303], [6.369, 4.504, 1.101], [4.246, 0.0, 5.506], [4.246, 1.501, 7.708], [6.369, 3.002, 7.708], [6.369, 4.504, 5.506], [4.246, 6.005, 1.101], [4.246, 7.506, 3.303], [6.369, 9.008, 3.303], [6.369, 10.509, 1.101], [4.246, 6.005, 5.506], [4.246, 7.506, 7.708], [6.369, 9.008, 7.708], [6.369, 10.509, 5.506]]}, "structure_after_relaxing": {"cell_A": [[8.492, 0.0, 0.0], [0.0, 12.01, 0.0], [0.0, 0.0, 8.821]], "symbols": ["Al", "Sb", "Al", "Sb", "Al", "Sb", "Al", "Sb", "Al", "Sb", "Al", "Sb", "Ga", "Sb", "Ga", "Sb", "Al", "Sb", "Al", "Sb", "Ga", "Sb", "Al", "Sb", "Ga", "Sb", "Al", "Sb", "Ga", "Sb", "Ga", "Sb"], "positions_A": [[-0.0, 0.011, 1.096], [-0.0, 1.481, 3.307], [2.129, 3.026, 3.313], [2.132, 4.491, 1.101], [-0.0, 0.018, 5.52], [-0.0, 1.49, 7.72], [2.129, 3.029, 7.714], [2.124, 4.503, 5.515], [-0.0, 6.033, 1.102], [-0.0, 7.484, 3.323], [2.127, 9.021, 3.311], [2.123, 10.475, 1.091], [0.0, 6.03, 5.52], [0.0, 7.5, 7.707], [2.128, 9.019, 7.711], [2.13, 10.487, 5.523], [4.246, 0.011, 1.097], [4.246, 1.468, 3.322], [6.364, 3.026, 3.313], [6.36, 4.491, 1.101], [4.246, 0.006, 5.522], [4.246, 1.478, 7.706], [6.364, 3.029, 7.714], [6.369, 4.503, 5.515], [4.246, 6.03, 1.098], [4.246, 7.474, 3.307], [6.365, 9.021, 3.311], [6.369, 10.475, 1.091], [4.246, 6.031, 5.516], [4.246, 7.49, 7.717], [6.365, 9.019, 7.711], [6.362, 10.487, 5.523]]}}, "superlattice_before_relaxing": {"cell_A": [[8.492, 0.0, 0.0], [0.0, 12.01, 0.0], [0.0, 0.0, 34.713]], "symbols": ["Cd", "S", "Cd", "S", "Cd", "Se", "Cd", "S", "Cd", "Se", "Cd", "Se", "Cd", "Se", "Cd", "S", "Cd", "S", "Cd", "Se", "Cd", "Se", "Cd", "S", "Cd", "Se", "Cd", "Se", "Cd", "Se", "Cd", "Se", "Cd", "S", "Cd", "S", "Cd", "Se", "Cd", "S", "Cd", "Se", "Cd", "Se", "Cd", "Se", "Cd", "S", "Cd", "S", "Cd", "Se", "Cd", "Se", "Cd", "S", "Cd", "Se", "Cd", "Se", "Cd", "Se", "Cd", "Se", "Al", "Sb", "Al", "Sb", "Al", "Sb", "Al", "Sb", "Al", "Sb", "Al", "Sb", "Ga", "Sb", "Ga", "Sb", "Al", "Sb", "Al", "Sb", "Ga", "Sb", "Al", "Sb", "Ga", "Sb", "Al", "Sb", "Ga", "Sb", "Ga", "Sb", "Al", "Sb", "Al", "Sb", "Al", "Sb", "Al", "Sb", "Al", "Sb", "Al", "Sb", "Ga", "Sb", "Ga", "Sb", "Al", "Sb", "Al", "Sb", "Ga", "Sb", "Al", "Sb", "Ga", "Sb", "Al", "Sb", "Ga", "Sb", "Ga", "Sb"], "positions_A": [[0.003, 0.097, 1.133], [0.022, 1.546, 3.225], [2.123, 3.004, 3.206], [2.123, 4.455, 1.096], [0.064, 0.028, 5.271], [0.023, 1.527, 7.448], [2.123, 3.113, 7.468], [2.123, 4.461, 5.308], [0.065, 5.948, 1.07], [0.023, 7.462, 3.223], [2.123, 9.051, 3.266], [2.123, 10.538, 1.081], [0.002, 5.878, 5.329], [0.023, 7.466, 7.445], [2.123, 9.077, 7.401], [2.123, 10.546, 5.318], [4.243, 0.097, 1.133], [4.224, 1.546, 3.225], [6.369, 2.936, 3.264], [6.369, 4.462, 1.095], [4.182, 0.028, 5.271], [4.223, 1.527, 7.448], [6.369, 3.044, 7.404], [6.369, 4.466, 5.304], [4.181, 5.948, 1.07], [4.223, 7.462, 3.223], [6.369, 8.98, 3.203], [6.369, 10.545, 1.082], [4.244, 5.878, 5.329], [4.223, 7.466, 7.445], [6.369, 9.007, 7.466], [6.369, 10.55, 5.319], [0.003, 0.097, 9.669], [0.022, 1.546, 11.76], [2.123, 3.004, 11.741], [2.123, 4.455, 9.631], [0.064, 0.028, 13.807], [0.023, 1.527, 15.983], [2.123, 3.113, 16.003], [2.123, 4.461, 13.844], [0.065, 5.948, 9.606], [0.023, 7.462, 11.758], [2.123, 9.051, 11.801], [2.123, 10.538, 9.617], [0.002, 5.878, 13.864], [0.023, 7.466, 15.98], [2.123, 9.077, 15.937], [2.123, 10.546, 13.853], [4.243, 0.097, 9.669], [4.224, 1.546, 11.76], [6.369, 2.936, 11.8], [6.369, 4.462, 9.63], [4.182, 0.028, 13.807], [4.223, 1.527, 15.983], [6.369, 3.044, 15.939], [6.369, 4.466, 13.84], [4.181, 5.948, 9.606], [4.223, 7.462, 11.758], [6.369, 8.98, 11.738], [6.369, 10.545, 9.618], [4.244, 5.878, 13.864], [4.223, 7.466, 15.98], [6.369, 9.007, 16.001], [6.369, 10.55, 13.854], [8.492, 0.011, 18.167], [8.492, 1.481, 20.378], [2.129, 3.026, 20.383], [2.132, 4.491, 18.172], [8.492, 0.018, 22.591], [8.492, 1.49, 24.791], [2.129, 3.029, 24.785], [2.124, 4.503, 22.586], [8.492, 6.033, 18.173], [8.492, 7.484, 20.394], [2.127, 9.021, 20.382], [2.123, 10.475, 18.161], [8.492, 6.03, 22.591], [0.0, 7.5, 24.778], [2.128, 9.019, 24.782], [2.13, 10.487, 22.594], [4.246, 0.011, 18.167], [4.246, 1.468, 20.393], [6.364, 3.026, 20.383], [6.36, 4.491, 18.172], [4.246, 0.006, 22.592], [4.246, 1.478, 24.777], [6.364, 3.029, 24.785], [6.369, 4.503, 22.586], [4.246, 6.03, 18.169], [4.246, 7.474, 20.378], [6.365, 9.021, 20.382], [6.369, 10.475, 18.161], [4.246, 6.031, 22.587], [4.246, 7.49, 24.788], [6.365, 9.019, 24.782], [6.362, 10.487, 22.594], [8.492, 0.011, 26.988], [8.492, 1.481, 29.199], [2.129, 3.026, 29.205], [2.132, 4.491, 26.993], [8.492, 0.018, 31.412], [8.492, 1.49, 33.612], [2.129, 3.029, 33.606], [2.124, 4.503, 31.408], [8.492, 6.033, 26.994], [8.492, 7.484, 29.215], [2.127, 9.021, 29.203], [2.123, 10.475, 26.983], [8.492, 6.03, 31.412], [0.0, 7.5, 33.599], [2.128, 9.019, 33.603], [2.13, 10.487, 31.415], [4.246, 0.011, 26.989], [4.246, 1.468, 29.214], [6.364, 3.026, 29.205], [6.36, 4.491, 26.993], [4.246, 0.006, 31.414], [4.246, 1.478, 33.598], [6.364, 3.029, 33.606], [6.369, 4.503, 31.408], [4.246, 6.03, 26.99], [4.246, 7.474, 29.199], [6.365, 9.021, 29.203], [6.369, 10.475, 26.983], [4.246, 6.031, 31.408], [4.246, 7.49, 33.609], [6.365, 9.019, 33.603], [6.362, 10.487, 31.415]]}, "superlattice_after_relaxing": {"cell_A": [[8.492, 0.0, 0.0], [0.0, 12.01, 0.0], [0.0, 0.0, 34.713]], "symbols": ["Cd", "S", "Cd", "S", "Cd", "Se", "Cd", "S", "Cd", "Se", "Cd", "Se", "Cd", "Se", "Cd", "S", "Cd", "S", "Cd", "Se", "Cd", "Se", "Cd", "S", "Cd", "Se", "Cd", "Se", "Cd", "Se", "Cd", "Se", "Cd", "S", "Cd", "S", "Cd", "Se", "Cd", "S", "Cd", "Se", "Cd", "Se", "Cd", "Se", "Cd", "S", "Cd", "S", "Cd", "Se", "Cd", "Se", "Cd", "S", "Cd", "Se", "Cd", "Se", "Cd", "Se", "Cd", "Se", "Al", "Sb", "Al", "Sb", "Al", "Sb", "Al", "Sb", "Al", "Sb", "Al", "Sb", "Ga", "Sb", "Ga", "Sb", "Al", "Sb", "Al", "Sb", "Ga", "Sb", "Al", "Sb", "Ga", "Sb", "Al", "Sb", "Ga", "Sb", "Ga", "Sb", "Al", "Sb", "Al", "Sb", "Al", "Sb", "Al", "Sb", "Al", "Sb", "Al", "Sb", "Ga", "Sb", "Ga", "Sb", "Al", "Sb", "Al", "Sb", "Ga", "Sb", "Al", "Sb", "Ga", "Sb", "Al", "Sb", "Ga", "Sb", "Ga", "Sb"], "positions_A": [[0.0, -0.013, 1.04], [0.023, 1.326, 3.235], [2.123, 2.773, 3.175], [2.126, 4.292, 1.037], [0.061, -0.198, 5.28], [0.021, 1.299, 7.457], [2.124, 2.888, 7.441], [2.124, 4.237, 5.276], [0.067, 5.879, 0.943], [0.028, 7.227, 3.225], [2.122, 8.824, 3.217], [2.123, 10.372, 1.044], [0.002, 5.658, 5.342], [0.023, 7.243, 7.458], [2.123, 8.858, 7.373], [2.123, 10.318, 5.28], [4.245, -0.012, 1.035], [4.224, 1.326, 3.232], [6.369, 2.7, 3.242], [6.367, 4.324, 1.08], [4.186, -0.198, 5.278], [4.226, 1.298, 7.456], [6.369, 2.826, 7.388], [6.369, 4.242, 5.28], [4.179, 5.882, 0.947], [4.218, 7.23, 3.227], [6.37, 8.737, 3.131], [6.369, 10.371, 1.032], [4.245, 5.659, 5.342], [4.224, 7.243, 7.458], [6.369, 8.791, 7.423], [6.37, 10.314, 5.257], [0.003, -0.128, 9.682], [0.024, 1.322, 11.778], [2.124, 2.787, 11.702], [2.124, 4.239, 9.602], [0.057, -0.208, 13.819], [0.008, 1.354, 16.007], [2.129, 2.991, 16.041], [2.125, 4.232, 13.81], [0.064, 5.74, 9.632], [0.024, 7.229, 11.807], [2.125, 8.822, 11.779], [2.123, 10.307, 9.598], [-0.001, 5.634, 13.919], [0.013, 7.334, 16.003], [2.145, 8.984, 16.012], [2.124, 10.33, 13.825], [4.244, -0.129, 9.681], [4.224, 1.322, 11.777], [6.369, 2.714, 11.781], [6.37, 4.244, 9.618], [4.19, -0.208, 13.818], [4.239, 1.346, 16.012], [6.364, 2.973, 16.056], [6.367, 4.23, 13.834], [4.183, 5.74, 9.634], [4.222, 7.226, 11.809], [6.368, 8.745, 11.704], [6.37, 10.314, 9.59], [4.247, 5.648, 13.936], [4.232, 7.309, 16.031], [6.347, 8.93, 16.082], [6.369, 10.324, 13.817], [8.496, 0.172, 18.129], [8.491, 1.676, 20.336], [2.122, 3.226, 20.435], [2.112, 4.653, 18.22], [8.492, 0.228, 22.566], [8.493, 1.704, 24.77], [2.128, 3.244, 24.827], [2.121, 4.714, 22.625], [8.498, 6.203, 18.151], [8.49, 7.697, 20.356], [2.121, 9.239, 20.416], [2.124, 10.653, 18.193], [8.492, 6.244, 22.562], [-0.0, 7.709, 24.76], [2.127, 9.231, 24.811], [2.129, 10.698, 22.623], [4.242, 0.175, 18.143], [4.247, 1.679, 20.354], [6.37, 3.232, 20.426], [6.379, 4.662, 18.214], [4.246, 0.216, 22.563], [4.245, 1.692, 24.757], [6.364, 3.241, 24.817], [6.37, 4.714, 22.619], [4.241, 6.141, 18.225], [4.247, 7.699, 20.363], [6.37, 9.246, 20.429], [6.368, 10.661, 18.21], [4.246, 6.241, 22.567], [4.244, 7.7, 24.774], [6.364, 9.229, 24.821], [6.363, 10.699, 22.637], [8.493, 0.229, 26.969], [8.491, 1.694, 29.18], [2.128, 3.236, 29.27], [2.131, 4.697, 27.043], [8.495, 0.248, 31.397], [8.504, 1.684, 33.596], [2.126, 3.219, 33.722], [2.124, 4.704, 31.489], [8.493, 6.238, 26.97], [8.492, 7.702, 29.177], [2.127, 9.235, 29.226], [2.123, 10.694, 27.005], [8.498, 6.239, 31.353], [0.006, 7.653, 33.559], [2.126, 9.168, 33.583], [2.129, 10.711, 31.441], [4.245, 0.229, 26.97], [4.247, 1.684, 29.194], [6.365, 3.24, 29.25], [6.361, 4.699, 27.027], [4.243, 0.241, 31.397], [4.237, 1.675, 33.585], [6.368, 3.183, 33.651], [6.369, 4.713, 31.463], [4.245, 6.234, 26.966], [4.247, 7.692, 29.161], [6.365, 9.239, 29.235], [6.369, 10.695, 27.012], [4.242, 6.24, 31.346], [4.239, 7.647, 33.558], [6.365, 9.156, 33.588], [6.362, 10.712, 31.453]]}, "run_times": ["r²SCAN+rVV10 relaxation of a strained layer in VASP, 2 runs (32 atoms): 1,213 to 1,471 s each on 16 vCPUs (AMD EPYC, Intel Xeon).", "r²SCAN and HSE06 levels of a strained layer in VASP, 2 runs (32 atoms): 1,450 to 2,247 s each on 16 vCPUs (AMD EPYC).", "r²SCAN levels of a strained layer, without and with spin–orbit coupling, in VASP, 2 runs (32 atoms): 606 to 913 s each on 16 vCPUs (AMD EPYC, Intel Xeon).", "r²SCAN relaxation of the superlattice in VASP (128 atoms): 4,715 s on 60 vCPUs (AMD EPYC)."]}